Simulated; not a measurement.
{"formula": "AgGaTe2", "space_group": "I-42d", "property": "sound speeds, the Debye temperature, and rough estimates of the thermal conductivity", "method": {"name": "Christoffel's equation for sound, starting from the crystal as relaxed in r²SCAN+D4", "program": "dft", "run_in": "r²SCAN+D4", "by_quantity": ["Debye temperature, longitudinal speed of sound, transverse speed of sound: r²SCAN+D4, from the elastic constants"], "in_general": "The elastic constants, from strained cells in the ground state's own method, give the speeds and the Debye temperature. Cahill's model gives the conductivity of a glass, and Slack's formula a rough one for the crystal, with no scattering calculated and the anharmonicity guessed from Poisson's ratio. In our test on 51 measured crystals, with r²SCAN's elastic constants, Slack's was typically off by a factor of 2.6, either way. The ground state's own program gives the stresses. Our own scripts fit the elastic constants to them, and apply the published formulas."}, "values": {"longitudinal_sound_speed_of_a_polycrystal_in_km/s": 3.48, "shear_sound_speed_of_a_polycrystal_in_km/s": 1.73, "Debye_mean_of_the_sound_speeds_in_km/s": 1.93, "highest_sound_speed_in_any_direction_in_km/s": 3.69, "lowest_sound_speed_in_any_direction_in_km/s": 1.34, "acoustic_impedance_of_a_polycrystal_in_MRayl": 20.7, "Debye_temperature_from_the_elastic_constants_in_K": 184, "least_lattice_thermal_conductivity_at_300_K_by_Cahill's_model_in_W/(m_K)": 0.39, "lattice_thermal_conductivity_at_300_K_by_Slack's_formula_in_W/(m_K)": 1.3}, "structure": {"cell": {"a": 6.337, "c": 12.06}, "sites": [["Ag", "4a", 0, 0, 0], ["Ga", "4b", 0, 0, 0.5], ["Te", "8d", 0.2689, 0.25, 0.125]], "relaxed_in": "r²SCAN+D4", "starting_structure": "a measured one from the Crystallography Open Database"}, "notes_on_the_results": {"notes": ["Sound, from the elastic constants by the DFT code's r²SCAN+D4: in a polycrystal 3.48 km/s lengthwise and 1.73 in shear, from a bulk modulus of 48.3 GPa, a shear modulus of 17.8 GPa and a density of 5.94 g/cm³. Its acoustic impedance is 20.7 MRayl.", "The three waves' speeds in km/s are 3.30, 2.05 and 2.02 along a; 3.18, 2.02 and 2.02 along c. Over all directions they range from 1.34 to 3.69.", "Debye temperature: 184 K, from a mean speed of 1.93 km/s, which is over the single crystal's directions and weights the slowest waves most.", "Cahill's model gives 0.39 W/(m K) at 300 K for the conductivity that its lattice would have as a glass, which is roughly the least that it could have.", "Slack's formula gives 1.3 W/(m K) at 300 K, for 8 atoms in the primitive cell and a Grüneisen parameter of 2.02, which is only guessed from Poisson's ratio, 0.34. No scattering of phonons was calculated.", "A scan of these strained cells with the program dftd4 found no sharp step in D4."]}, "run_times": {"this_calculation": ["r²SCAN+D4 relaxation in a fixed cell for the elastic constants, 5 runs (8 atoms, 245 k-points): from 12 s (1 step) to 56 s (5 steps) on 16 vCPUs, summing to 3.3 min.", "dftd4, D4 dispersion coefficients under strain (8 atoms): 1 s on 4 vCPUs (AMD EPYC).", "Together these used 53 vCPU-minutes."]}}